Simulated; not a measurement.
{"formula": "BaZn2O3", "space_group": "Immm", "property": "band gap under pressure", "method": {"name": "r²SCAN, from cells of slightly less and more volume with the shape and atoms relaxed, at 0 K", "program": "dft", "known_error": "In our tests of r²SCAN on nine mostly stiff crystals without moments, the gap's dE/d ln V was on average 1.0 eV from the measured one and its dE/dP 7 meV per GPa, though a soft crystal's error per GPa can be many times that."}, "notes": ["The remaining notes are on the crystal's structure and ground state.", "The gap of an oxide of Zn, Cd, In or tetravalent Sn in r²SCAN is often half the real one."], "values": {"gap_slope_with_pressure_meV_per_GPa": 25.1, "gap_slope_with_log_volume_eV": -3.22, "least_direct_gap_slope_with_log_volume_eV": -3.93, "hydrostatic_bulk_modulus_GPa": 128}, "structure": {"cell": {"a": 3.531, "b": 4.31, "c": 10.47}, "sites": [["Ba", "2a", 0, 0, 0], ["Zn", "4i", 0, 0, 0.3111], ["O", "2c", 0.5, 0.5, 0], ["O", "4j", 0.5, 0, 0.2146]], "relaxed_in": "r²SCAN", "starting_structure": "a calculated one from the Alexandria database"}, "ground_state": {"method": "r²SCAN", "program": "dft", "energy_above_hull_meV_per_atom": 23, "band_gap_eV": 2.11, "magnetic_order": "none"}, "notes_on_the_results": {"notes": ["With 2% less and more volume (steps of 0.02 in ln V), and the shape and atoms relaxed, the pressure changes by +2.67 and −2.45 GPa, which is a bulk modulus of 128 GPa. Each 1% of volume changes a by 0.36%, b by 0.33% and c by 0.31%.", "The r²SCAN gap changes by +63 meV when squeezed and by −66 meV when stretched, so dE/d ln V is −3.22 eV and dE/dP is 25.1 meV per GPa.", "The least direct gap changes by +77 meV when squeezed and by −80 meV when stretched, so its dE/d ln V is −3.93 eV and its dE/dP is 30.7 meV per GPa."]}, "run_times": {"this_property": ["r²SCAN relaxation in a fixed cell, 6 runs (6 atoms, 480 k-points): from 9 s (2 steps) to 13 s (4 steps) on 4 vCPUs (AMD EPYC), summing to 63 s.", "r²SCAN single point with band energies, 3 runs (6 atoms, bands at 63 k-points): from 6 s (128 k-points) to 7 s (120 k-points) on 4 vCPUs (AMD EPYC), summing to 20 s.", "Together these used 5.5 vCPU-minutes."]}}